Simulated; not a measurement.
{"formula": "Y2FeNi3P4", "space_group": "P-4m2", "property": "electric field gradients and quadrupole couplings", "method": {"name": "r²SCAN", "program": "our DFT code", "known_error": "In our tests on 74 crystals, none a known magnet or with a U, 83 quadrupole couplings lay typically 10% from the measured ones, but small ones can be far off, and in four salts with nearly degenerate d orbitals Fe's Mössbauer splittings were mostly 1.6 to 3 times too large."}, "notes": ["The gradients are for atoms at rest. Vzz is the tensor's principal value of largest size. A coupling is the size of eQVzz/h, for the isotope's tabulated quadrupole moment Q (Stone, IAEA, INDC(NDS)-0833, 2021). A site's number counts its element's sites in the structure's order.", "The remaining notes are on the crystal's structure and ground state.", "r²SCAN puts the magnetic metals Cr, Fe and Co too low in energy beside many of their compounds, so one that has been made can seem unstable, most of all where that element is among its competing phases.", "r²SCAN can give a metal moments that are too large, or that the real one lacks, and can choose the wrong order."], "caution": "Some of these results are doubtful; see the notes after them.", "structure": {"cell": {"a": 3.966, "c": 9.088}, "sites": [["Y", "2g", 0, 0.5, 0.2567], ["Fe", "1a", 0, 0, 0], ["Ni", "1b", 0.5, 0.5, 0], ["Ni", "2g", 0, 0.5, 0.6159], ["P", "1c", 0.5, 0.5, 0.5], ["P", "1d", 0, 0, 0.5], ["P", "2g", 0, 0.5, 0.8682]], "relaxed_in": "r²SCAN", "starting_structure": "a calculated one from the Alexandria database"}, "values": {"sites": {"Y": {"Vzz_1e21_V_per_m2": 0.61, "asymmetry": 0.37}, "Fe": {"Vzz_1e21_V_per_m2": 0.23, "asymmetry": 0.62}, "Ni1": {"Vzz_1e21_V_per_m2": -1.17, "asymmetry": 0.0, "Vzz_axis": "along c", "isotope": "61Ni", "quadrupole_coupling_size_MHz": 4.57, "highest_NQR_line_MHz": 2.29}, "Ni2": {"Vzz_1e21_V_per_m2": -0.77, "asymmetry": 0.5, "Vzz_axis": "at right angles to c", "isotope": "61Ni", "quadrupole_coupling_size_MHz": 3.04, "highest_NQR_line_MHz": 1.58}, "P1": {"Vzz_1e21_V_per_m2": -4.8, "asymmetry": 0.0}, "P2": {"Vzz_1e21_V_per_m2": -5.35, "asymmetry": 0.0}, "P3": {"Vzz_1e21_V_per_m2": -0.9, "asymmetry": 0.46}}}, "ground_state": {"method": "r²SCAN", "program": "our DFT code", "energy_above_hull_meV_per_atom": 61, "magnetic_order": "antiferromagnetic"}, "notes_on_the_results": {"notes": ["At Ni2, a coarser mesh of k-points changes the gradient by 13%.", "By Löwdin's projections, Ni1's d orbitals hold 8.91 electrons, and dxy + dx²−y² − (dxz + dyz)/2 − dz² is −0.06, with z along the axis of Vzz; Ni2's d orbitals hold 8.87 electrons, and dxy + dx²−y² − (dxz + dyz)/2 − dz² is −0.01, with z along the axis of Vzz. These counts move charge from anions to cations, so they compare only between sites with like neighbours, and to about 0.03 electron. A positive imbalance makes Vzz more positive, but uneven p orbitals, which aren't counted, often outweigh it.", "The gradient at Ni1 and Ni2 is less sure than the known error says. In our repeats of gradients over 0.3 × 10²¹ V/m² that passed our other checks, our DFT code's and VASP's sizes differed by over a quarter at 17 of 48 sites of Ni and 12 of 44 of Ir, against 4% of all others.", "At Y, Fe, P1, P2 and P3, a coarser mesh of k-points may change the gradient by up to a quarter, or by 0.04 × 10²¹ V/m² where it is small.", "The gradients are those of the magnetic state, whose order, uneven filling of the orbitals or slight distortion can give a site a gradient or an asymmetry that the structure's symmetry forbids. Where it makes a site's atoms differ, the largest is given. Vzz runs from −0.77 to −0.74 at Ni2. An NQR line leaves out the hyperfine field of that order, which would split it."]}, "run_times": {"this_property": ["Our DFT code, r²SCAN single point with electric field gradients, 2 runs (40 atoms, spin-polarised): 3.1 min (128 k-points) and 3.7 min (243 k-points) on 16 vCPUs (AMD EPYC).", "Our DFT code, r²SCAN single point (40 atoms, 200 k-points, spin-polarised): 4.3 min on 16 vCPUs (AMD EPYC).", "Together these used 2.9 vCPU-hours."]}}